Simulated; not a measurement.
{"formula": "CeAlSi2", "space_group": "P-3m1", "property": "a calculation that gave no result", "of": {"calculation": "magnetocrystalline anisotropy", "settings": {"functional": "r2SCAN", "self-consistent": false}}, "method": {"name": "magnetocrystalline anisotropy, for the crystal as relaxed in r²SCAN", "program": "dft"}, "notes": ["The remaining notes are on the crystal's structure and ground state.", "r²SCAN leaves the 4f electron of trivalent Ce at the Fermi level, which can make an insulator a metal. A partly filled 4f shell has several states in r²SCAN, and a calculation can end in one that is up to 0.1 eV per atom above the lowest.", "r²SCAN can give a metal moments that are too large, or that the real one lacks, and can choose the wrong order."], "caution": "The crystal's structure or ground state is in some doubt; see the notes after the results.", "structure": {"cell": {"a": 4.146, "c": 11.201}, "sites": [["Ce", "2c", 0, 0, 0.1811], ["Al", "2d", "1/3", "2/3", 0.4169], ["Si", "2d", "1/3", "2/3", 0.0065], ["Si", "2d", "1/3", "2/3", 0.6451]], "relaxed_in": "r²SCAN", "starting_structure": "a calculated one from the Materials Project"}, "ground_state": {"method": "r²SCAN", "program": "dft", "energy_above_hull_meV_per_atom": 0, "magnetic_order": "antiferromagnetic", "kind_of_order_is_decided_in_this_method": false}, "notes_on_the_results": {"notes": ["The anisotropy is not settled, since the spins' response to spin–orbit coupling could not be solved.", "The remaining notes are on the crystal's structure and ground state.", "The magnetic order is undecided, since the lowest states are too close to rank with confidence.", "A distortion to a lower symmetry strains the crystal by up to 0.3% and shifts atoms by up to 0.01 Å, which is averaged out in the structure that is given."]}, "run_times": {"this_calculation": ["r²SCAN single point with force-theorem magnetic anisotropy, stopped by an error (16 atoms, 150 k-points, spin-polarised): 4.7 min on 16 vCPUs (AMD EPYC)."]}}